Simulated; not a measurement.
{"material": "amorphous Al₅₉Si₄₁ oxide", "nominal_atomic_percent": {"Al": 21.81, "O": 63.03, "Si": 15.16}, "how_its_cells_were_made": "The learned potential PET-MAD-S 1.6 cooled 6 melts of about 100 atoms (starting temperature 3800 to 4400 K) at 83 to 97 K/ps, with its pressure corrected to DFT's, to 45% of their starting temperature, and then to 300 K in a few ps. VASP, in r²SCAN+rVV10 without spin, then relaxed each glass's atoms and volume at 0 K. Springs kept the hot anions from pairing. So fast a quench leaves more disorder than a real glass has, and the composition may really crystallise or unmix.", "cell": "Number 5 of 6. One cell's values scatter about the glass's.", "atoms_in_the_cell": {"Al": 22, "O": 63, "Si": 15}, "structure": {"method": "A learned potential's quench, last relaxed in r²SCAN+rVV10 by our DFT code.", "cubic_cell_side_angstrom": 10.584, "positions_angstrom": {"Al": [[2.85, 8.94, 9.04], [7.99, 6.02, 2.89], [10.07, 9.92, 4.24], [7.95, 2.64, 7.45], [2.32, 0.73, 5.08], [0.71, 2.07, 3.19], [9.2, 1.39, 10.0], [4.92, 3.69, 1.08], [3.35, 9.3, 2.7], [7.57, 7.55, 10.57], [9.76, 4.36, 3.64], [3.07, 1.7, 2.05], [8.94, 10.26, 7.47], [5.44, 0.65, 1.43], [6.51, 2.6, 9.73], [6.58, 8.4, 2.73], [2.16, 7.4, 0.5], [1.25, 0.54, 8.26], [5.43, 0.92, 6.9], [7.1, 0.57, 3.91], [8.12, 2.96, 1.8], [9.45, 1.88, 5.2]], "O": [[1.8, 0.87, 6.72], [3.56, 6.38, 6.32], [4.72, 5.33, 1.61], [2.39, 3.24, 8.85], [0.2, 4.29, 8.0], [6.18, 0.1, 5.45], [2.47, 1.96, 3.7], [3.81, 0.04, 1.64], [0.25, 1.8, 9.19], [5.58, 10.22, 8.12], [6.57, 8.97, 10.33], [7.82, 4.67, 4.24], [2.87, 9.86, 4.23], [9.63, 6.26, 3.8], [4.13, 1.73, 5.97], [5.39, 3.78, 4.89], [0.56, 3.99, 0.05], [6.3, 2.11, 7.88], [2.83, 3.35, 1.22], [4.43, 3.95, 7.34], [8.27, 4.35, 7.27], [7.84, 9.11, 6.84], [9.25, 1.33, 6.96], [3.76, 5.49, 9.4], [3.57, 6.15, 3.75], [6.3, 6.52, 3.36], [1.91, 8.85, 1.58], [7.01, 2.29, 3.27], [6.11, 0.9, 10.38], [0.45, 0.85, 4.58], [9.12, 7.8, 9.73], [8.24, 2.65, 9.25], [3.73, 7.82, 10.22], [1.27, 7.96, 9.63], [7.81, 7.5, 1.74], [4.68, 8.06, 2.42], [7.36, 8.71, 4.26], [6.44, 10.26, 2.5], [1.86, 5.92, 1.24], [4.8, 2.18, 1.98], [10.22, 9.57, 2.58], [9.57, 2.54, 3.46], [9.89, 6.27, 6.46], [2.83, 4.13, 5.32], [1.25, 0.98, 1.75], [8.19, 0.04, 9.08], [0.81, 3.94, 2.73], [5.25, 7.23, 8.12], [10.47, 9.95, 0.07], [8.77, 4.62, 2.04], [1.32, 6.34, 4.89], [2.37, 10.51, 9.41], [10.35, 8.53, 5.19], [8.67, 0.33, 4.56], [7.64, 2.47, 5.62], [10.14, 3.78, 5.46], [4.82, 3.26, 9.86], [8.91, 1.61, 1.06], [10.49, 9.68, 8.16], [5.37, 8.24, 5.81], [6.27, 6.38, 10.28], [3.19, 8.68, 7.4], [6.7, 3.37, 0.77]], "Si": [[3.81, 3.99, 8.81], [4.15, 3.36, 5.86], [9.74, 4.69, 6.81], [6.91, 3.4, 4.53], [1.54, 4.35, 1.32], [0.67, 10.04, 1.5], [4.32, 7.67, 6.88], [0.8, 3.38, 9.16], [4.8, 6.39, 2.78], [4.87, 6.7, 9.59], [10.39, 8.74, 9.54], [6.58, 10.24, 9.39], [10.42, 6.94, 5.08], [6.73, 9.09, 5.68], [2.78, 5.74, 5.08]]}}, "density": {"method": "The volume that VASP's r²SCAN+rVV10 gave after the learned potential's quench.", "known_error": "It was 4% from the measured density (root mean square) in 45 oxide glasses and dense films.", "g_per_cm3": 2.83}, "thermal_conductivity": {"method": "Calculated by the harmonic theory of Allen and Feldman, in r²SCAN+rVV10 without spin, by our plane-wave PAW DFT code. That relaxed the cell's atoms again at its volume, to 0.003 eV/Å, and found its force constants by perturbation theory, at 500 eV and Γ. They were interpolated to 4×4×4 wavevectors, with the long-ranged forces of the Born charges. A mode's diffusivity sums its couplings to the others by the heat flux, and we gave that sum's delta function a Gaussian's standard deviation of 1.6 meV, which is four spacings of the lower half of the modes. The modes have Bose–Einstein statistics, and the structure is frozen at every temperature. Anharmonicity, the long free paths of sound waves, any electrons' heat and a film's interfaces are left out.", "known_error": "It usually reads low, and it failed its check on films. For about 55 bulk oxide glasses at room temperature, it gave a median 0.8 of the measured value, and 0.65 to 1.1 for eight in ten. About a quarter of those were measured as diffusivities, which we multiplied by our own heat capacities. For 19 oxide and nitride films the median was 0.8 too, but that range was 0.5 to 1.6, and it predicted the changes between one laboratory's films no better than assuming none. In–Zn and In–Ga–Zn oxides read 0.45 to 0.75, and no oxide of Hf or Zr could be checked. Other temperatures are nearly unchecked, and the cold values can be much lower still, as Si₃N₄'s was at 100 K.", "at_300_k_w_per_m_k": 1.12, "along_x_y_and_z_at_300_k_w_per_m_k": [1.1, 1.12, 1.14], "by_temperature_w_per_m_k": {"100 K": 0.46, "150 K": 0.701, "200 K": 0.884, "250 K": 1.02, "300 K": 1.12, "400 K": 1.26, "500 K": 1.34, "600 K": 1.39}}, "dielectric_response": {"method": "Perturbation theory in r²SCAN+rVV10 by our DFT code, on a shifted 2×2×2 mesh, with the ions' part from the harmonic modes at Γ. One soft mode can dominate that part in a cell.", "known_error": "These weren't themselves checked against measurements. In 356 oxide cells both constants were a median 2% above those of a method in VASP, whose static constant erred by about 25% against measured oxides. That one was 1.6 to 1.8 times too high for five of nine films with much La or Zr, and only 0.4 to 0.6 of the four highest measured constants, those of Nb₂O₅, SrTa₂O₆, LaLuO₃ and a bismuth borate.", "electronic_dielectric_constant": 2.57, "static_dielectric_constant": 6.42, "mean_born_charges_e": {"Al": 2.73, "O": -1.73, "Si": 3.25}}, "run_times": ["r²SCAN+rVV10 relaxation, perturbation theory with a field and Allen–Feldman sums in our DFT code (100 atoms): 336 s on 16 vCPUs (AMD EPYC)."]}